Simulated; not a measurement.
{"formula": "TiVN2", "space_group": "P4/mmm", "property": "vacancy", "of": {"defect": "Ti vacancy", "charge": 0}, "method": {"name": "r²SCAN supercell, relaxed in a fixed cell", "program": "dft", "known_error": "In 25 pure metals the vacancy's energy was 0.3 eV from the measured one on average and up to 1.1 eV off; no alloy or metallic compound was checked, and of magnetic compounds only two oxides, whose O vacancies were 0.3 and 0.9 eV too high."}, "notes": ["It is in an antiferromagnetic supercell of 96 atoms that repeats every 10.3 Å.", "In the compound the chemical potential of Ti is at most its element's, and wherever it is lower, the vacancy costs less by as much.", "The remaining notes are on the crystal's structure and ground state.", "r²SCAN can give a metal moments that are too large, or that the real one lacks, and can choose the wrong order."], "caution": "Some of these results are doubtful; see the notes after them.", "structure": {"cell": {"a": 2.975, "c": 4.195}, "sites": [["Ti", "1a", 0, 0, 0], ["V", "1d", 0.5, 0.5, 0.5], ["N", "1b", 0, 0, 0.5], ["N", "1c", 0.5, 0.5, 0]], "relaxed_in": "r²SCAN", "starting_structure": "an ordered model of a disordered alloy, made by putting other elements into a structure from the Materials Project or the Crystallography Open Database and relaxing it with the learned potential PET-OMat"}, "values": {"formation_energy_with_its_atom_put_in_its_element_eV": 3.62, "the_same_with_no_atom_moved_eV": 4.74, "element_as": "ω-Ti (space group P6/mmm, lower in r²SCAN than its usual form)", "change_of_net_moment_muB": 0.0}, "ground_state": {"method": "r²SCAN", "program": "dft", "energy_above_hull_meV_per_atom": 25, "magnetic_order": "antiferromagnetic"}, "notes_on_the_results": {"notes": ["Relaxing moves the nearest atoms: 6 N by 0.05 Å outwards on average.", "A learned potential (PET-OMat) finds the crystal itself ready to distort, which may be its own error, so DFT started from the undistorted crystal. Other minima weren't looked for, and one may be lower.", "The remaining notes are on the crystal's structure and ground state.", "In its magnetic order, a distortion strains the crystal by up to 0.3%, which is averaged out in the structure that is given."]}, "run_times": {"this_property": ["The learned potential PET-OMat, relaxations of a supercell with a vacancy (95 atoms, 1 defect position): 35 s on 16 vCPUs (AMD EPYC).", "r²SCAN relaxation in a fixed cell, 2 runs (3×3×3 k-mesh, spin-polarised): 2.0 min (96 atoms, 5 steps) and 2.8 min (95 atoms, 8 steps) on 16 vCPUs (AMD EPYC).", "r²SCAN single point, 3 runs (spin-polarised): from 14 s (8 atoms, 2,304 k-points) to 6.8 min (95 atoms, 192 k-points) on 16 vCPUs (AMD EPYC), summing to 8.2 min.", "r²SCAN single point (8 atoms, 324 k-points, spin-polarised): 12 s on 4 vCPUs (AMD EPYC).", "Together these used 3.6 vCPU-hours.", "Its runs, timed or not, include those on the perfect crystal, but not any shared ones behind its element's energy."]}}